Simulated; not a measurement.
{"formula": "PuTcF7", "space_group": "P2_1", "property": "magnetic ground state among collinear orders", "method": {"name": "r²SCAN+U (U = 1 eV on Pu)", "program": "dft", "known_error": "Our tests don't give its error for the magnetic order of a compound of Np or Pu, and it can choose the wrong order, or give one to a crystal that really has none."}, "notes": ["The moments are spins alone, and a site's is that within a sphere whose radius is about 0.4 of its atom's shortest bond. That holds only a third to three quarters of a 4d or 5d ion's spin.", "A label such as F2 counts that element's sites, in the structure's order.", "The moments on plutonium are the spins alone, without the orbital moment, which opposes the spin and is usually as large or larger. The real moments on plutonium, and their order, may be quite different, or they may vanish. With five 5f electrons plutonium's real moment is about 1 μB at most, and with six it is zero, so a larger spin here doesn't mean a larger real moment."], "caution": "Some of these results are doubtful; see the notes after them.", "values": {"magnetic_order": "ferrimagnetic", "kind_of_order_is_decided_in_this_method": false, "net_moment_μB_per_formula_unit": 2.0, "magnetisation_T": 0.16, "site_moments_μB": {"Pu": 4.36, "Tc": -1.69, "F2": -0.07, "F3": -0.07, "F4": -0.08, "F5": -0.07, "F6": -0.06, "F7": -0.07}, "list_of_orders": [{"order": "the ground state's order (spins opposed in all of the Pu–Tc pairs at 4.12 Å, all at 4.19 Å, all at 4.24 Å and all at 4.38 Å)", "energy_meV_per_magnetic_atom": -14.6}, {"order": "spins opposed in none of the Pu–Tc pairs at 4.12 Å, all at 4.19 Å, all at 4.24 Å and all at 4.38 Å", "energy_meV_per_magnetic_atom": -14.3}, {"order": "spins opposed in all of the Pu–Tc pairs at 4.12 Å, all at 4.19 Å, all at 4.24 Å and none at 4.38 Å", "energy_meV_per_magnetic_atom": -13.6}, {"order": "spins opposed in none of the Pu–Tc pairs at 4.12 Å, all at 4.19 Å, all at 4.24 Å and none at 4.38 Å", "energy_meV_per_magnetic_atom": -13.3}, {"order": "parallel spins", "energy_meV_per_magnetic_atom": 0}]}, "structure": {"cell": {"a": 6.112, "b": 5.662, "c": 8.336, "beta": 101.04}, "sites": [["Pu", "2a", 0.17, 0, 0.1851], ["Tc", "2a", 0.3015, 0.0101, 0.7194], ["F", "2a", 0.0686, 0.6737, 0.0243], ["F", "2a", 0.0395, 0.8153, 0.7132], ["F", "2a", 0.1196, 0.2923, 0.7152], ["F", "2a", 0.248, 1.004, 0.4838], ["F", "2a", 0.3625, 0.0218, 0.9579], ["F", "2a", 0.4414, 0.7098, 0.2838], ["F", "2a", 0.5032, 0.2358, 0.2678]], "relaxed_in": "r²SCAN+U (U = 1 eV on Pu)", "starting_structure": "a guess, made by putting other elements into another crystal's structure, and relaxing or resizing it with learned potentials"}, "ground_state": {"method": "r²SCAN+U", "program": "dft", "energy_above_hull_meV_per_atom": 0}, "notes_on_the_results": {"notes": ["By their coarse meshes of k-points, the list's energies can be several meV off.", "The magnetic order is undecided, since the lowest states are too close to rank with confidence. One of them has opposed spins and no net moment, and the values are for another. Spins are opposed in all of the Pu–Tc pairs at 4.11 Å and in all at 4.18 Å. The pairs that F bridges at over 140° are Pu–F–Tc at 4.11 to 4.37 Å (140 to 178°), all opposed; and Pu–F–Pu at 4.40 Å (149°), all parallel.", "This is the lowest state found from 18 collinear starts. The list's distances and energies, per Pu or Tc atom, are from rougher runs with fewer k-points, on the structure relaxed from parallel spins. With the two compared states relaxed and with the full k-points, this state lies 15.9 meV per Pu or Tc atom below parallel spins. The list leaves out further states, from −11.5 up.", "The electrons with a U may settle in several states, and this is the lowest that a search found in this cell.", "Its bands and formation energy have no values with spin–orbit coupling, since the run with it ended with other moments than the run without, which may or may not be the coupling's doing.", "The sizes of their spin moments in μB with the coupling, and in brackets without it, are: Pu 4.22 (4.36), Tc 1.73 (1.69), net 7.84 (2.00) per formula unit.", "The crystal has moments on Tc, which has no U, and in our tests on such compounds the gap in r²SCAN+U was typically a third of HSE06's."]}}